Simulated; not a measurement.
{"formula": "Ba2Zr7O16", "space_group": "R-3", "property": "point defect", "of": {"defect": "interstitial Zr"}, "method": {"name": "DD-RSH-CAM supercell at one k-point, with the atoms held where r²SCAN left them after a search in PBEsol, and corrected for its size", "program": "VASP 6.6.1, with our DFT code for the band gap and the permittivities, and pydefect 0.10.1 for the correction"}, "notes": ["Charges from +4 to 0 were calculated, in a supercell of 75 atoms whose images lie 9.8 Å apart. There, at one mean-value k-point, away from Γ, VASP relaxed 15 defect structures with PBEsol, and then, with r²SCAN, the best at each charge that the defect held. A relaxation stops, often at its first step in the second functional, once it is predicted to gain under 4 meV more in the first or 8 meV in the second, and that gain is counted. One that runs out of steps may have up to 50 meV left. The size correction (after Kumagai and Oba) uses a static permittivity of 21 to 24 by axis.", "VASP then ran DD-RSH-CAM on five of the defect's structures and on the perfect cell, with the atoms held. Those are the states that were stable in r²SCAN or might become so, with any other spin that lay lowest in PBEsol but that neither of the two could hold, and the hybrid hasn't tested any other charge. The valence-band top is the perfect cell's highest level, moved by r²SCAN's step from its k-point to the true top, and the gap of 6.5 eV is DD-RSH-CAM's by our DFT code. DD-RSH-CAM's share of exact exchange falls from 100% at short range to 22% at long range, which is the inverse of the crystal's electronic permittivity, and is half way between at 0.3 Å. Where a band edge is made of d levels whose shell isn't full, DD-RSH-CAM's gap can be far too wide: by 1 to 3 eV in the monoxides from MnO to NiO (Liu et al., 2020, J. Phys.: Condens. Matter 32, 015502). In our tests it is 0.7 eV too wide in TiO₂, whose shell is empty, and in LiCoO₂, whose cobalt has no moment, it is 6.5 eV where HSE06 gives 4.2.", "Each charge's spin was chosen at a k-point that splits degenerate levels, and in PBEsol unless another came close there, so a higher one may be the true one. Only its likeliest places were calculated, so a lower one may have been missed. Only the nearest neighbours are listed, so longer bonds may be left out.", "The remaining notes are on the crystal's structure and ground state.", "The gap in r²SCAN is typically 20 to 30% too narrow, by our tests."], "caution": "Some of these results are doubtful; see the notes after them.", "structure": {"cell": {"a": 6.479, "c": 27.197}, "sites": [["Ba", "6c", 0, 0, 0.3337], ["Zr", "3a", 0, 0, 0], ["Zr", "18f", 0.0021, 0.3689, 0.8837], ["O", "6c", 0, 0, 0.2342], ["O", "6c", 0, 0, 0.4315], ["O", "18f", 0.0054, 0.2693, 0.9551], ["O", "18f", 0.0132, 0.2889, 0.1374]], "relaxed_in": "r²SCAN", "starting_structure": "a calculated one from the Materials Project"}, "values": {"host_band_gap_eV": 6.49, "stable_charges": [4, 3, 2, 1, 0], "further_charges_may_be_stable": true, "transition_levels": [{"charges": "+4/+3", "above_valence_band_eV": 4.5, "below_conduction_band_eV": 2.0}, {"charges": "+3/+2", "above_valence_band_eV": 5.17, "below_conduction_band_eV": 1.32}, {"charges": "+2/+1", "above_valence_band_eV": 5.2, "below_conduction_band_eV": 1.29}, {"charges": "+1/0", "above_valence_band_eV": 5.51, "below_conduction_band_eV": 0.98}]}, "ground_state": {"method": "r²SCAN", "program": "our DFT code", "energy_above_hull_meV_per_atom": 34, "magnetic_order": "none"}, "notes_on_the_results": {"notes": ["As the Fermi level rises through the gap, the defect's charge goes from +4 to +3, then +2, then +1, then 0. (+4/+3) lies 4.50 eV above the valence-band top and 2.00 eV below the conduction-band bottom. (+3/+2) lies 5.17 eV above the valence-band top and 1.32 eV below the conduction-band bottom. (+2/+1) lies 5.20 eV above the valence-band top and 1.29 eV below the conduction-band bottom. (+1/0) lies 5.51 eV above the valence-band top and 0.98 eV below the conduction-band bottom. No negative state was found to be stable in the gap.", "Counting from the valence-band top, the study from r²SCAN's energies, in HSE06's gap of 5.4 eV, has (+4/+3) at 3.71 eV; (+3/+2) at 4.30 eV; (+2/+1) at 4.50 eV; (+1/0) at 4.58 eV. That puts (+4/+3) 1.72 eV, (+3/+2) 1.12 eV, (+2/+1) 0.93 eV and (+1/0) 0.84 eV below HSE06's conduction-band bottom.", "At a charge of +4, it has 6 O at 2.01 to 2.13 Å. At a charge of +3, with one unpaired electron and 89% of the atoms' spin on two Zr, it has 6 O at 2.05 to 2.18 Å. At a charge of +2, it has 6 O at 2.09 to 2.19 Å. At a charge of +1, with three unpaired electrons and 54% of the atoms' spin on one Zr, it has 6 O at 2.19 to 2.29 Å. At a charge of 0, with two unpaired electrons and 68% of the atoms' spin on two Zr, it has 6 O at 2.06 to 2.24 Å.", "Where Zr has a partly filled d or f shell, its levels are less sure, since its structures and spins come from semilocal functionals, and a hybrid too can misplace such a shell. No run was made at a negative charge, since the search stops where PBEsol shows no level of the defect's own for more electrons, so such a state isn't ruled out.", "In r²SCAN another spin lay about as low at a charge of +2, +1 and 0. The hybrid may not have been run with that spin, so such a charge may be more stable than it seems here.", "The charge +2 is stable by only 0.02 eV, which is within this method's error, so it may not be stable at all."], "on_the_method": {"known_error": "This sort of defect wasn't checked systematically, but donors' levels deeper than 0.1 eV were 0.4 eV from measured ones on average, and anion vacancies' 0.2 eV."}}, "run_times": {"this_property": ["Our DFT code, r²SCAN DFPT permittivity and Born charges with their ground state (25 atoms, 32 k-points, further k-points of its own for the field's response): 90 s on 4 vCPUs (Intel Xeon Platinum 8488C).", "Our DFT code, RPA@r²SCAN dielectric matrix at one q-point with its ground state (25 atoms, 4 k-points, 1,375 empty bands, 150 eV screening cutoff): 33 s on 16 vCPUs (AMD EPYC).", "Our DFT code, DD-RSH-CAM single point (25 atoms, 25 k-points): 40 s on 16 vCPUs (AMD EPYC).", "Our DFT code, DD-RSH-CAM's screened stand-in single point with band energies (25 atoms, 25 k-points, bands at 4 k-points): 2.0 min on 16 vCPUs (AMD EPYC).", "Our DFT code, r²SCAN single point (25 atoms, 32 k-points): 13 s on 4 vCPUs (Intel Xeon Platinum 8259CL).", "Our DFT code, HSE06 single point with band energies (25 atoms, 25 k-points, bands at 4 k-points): 82 s on 16 vCPUs (AMD EPYC).", "Our DFT code, r²SCAN single point with band energies (25 atoms, 81 k-points, bands at 4 k-points): 16 s on 4 vCPUs (AMD EPYC).", "Our DFT code, r²SCAN DFPT Γ-point phonons, permittivity and Born charges with their ground state (25 atoms, 32 k-points, further k-points of its own for the field's response): 55 s on 16 vCPUs (Intel Xeon).", "pydefect, finite-size charge corrections, 22 runs: 2 to 3 s each on 4 vCPUs, summing to 51 s.", "Its runs, timed or not, include those on the perfect crystal, and the semilocal search for the defect's structures."]}}